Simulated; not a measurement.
{"formula": "Cr2Pd9Bi", "space_group": "P4/mmm", "property": "orbital make-up of the electronic states", "method": {"name": "r²SCAN, with Löwdin's projections of the states", "program": "our DFT code", "known_error": "In our tests on 61 crystals, our DFT code and VASP agreed within 0.05 eV on a centre and 1 point on a share nine times in ten, but another choice of orbitals often changes a share by 10 to 60% of itself, and typically moves a centre by 0.1 eV, or by 0.3 for an early metal's d and 0.7 for a metal's p."}, "notes": ["Our DFT code projects the states on free atoms' orbitals, made orthogonal by Löwdin's method, and our own script averages over energy, so counts and shares are approximate.", "A shell's centre is the mean energy of the middle 80% of its filled states, over all its element's atoms, and its marks are the means around their 10% and 90% points. Its count includes its share of the bonds, so a formally empty shell has one too.", "Energies are from the Fermi level, and states are counted down to −12 eV, or −17 for Cr 3d, Bi 6s and Bi 6p. A shell may have gaps between its marks, so its centre is a mean and needn't be a level. Weight in a distant band can pull a mark far out, and the centre too.", "Densities of states are of both spins, and are converged to about 5%, except beside narrow peaks and in dips. Those at the Fermi level are averaged over about 0.1 eV, so beside a steep edge they take in its tail.", "The rest of the states lies in shells that aren't named, such as most elements' outer s, or in no orbital, as between the atoms. Most metals' empty p shells aren't projected on, so their neighbours' counts and shares take in part of that weight.", "These states are calculated without spin–orbit coupling, which would split Bi 6p.", "The remaining notes are on the crystal's structure and ground state.", "r²SCAN puts the magnetic metals Cr, Fe and Co too low in energy beside many of their compounds, so one that has been made can seem unstable, most of all where that element is among its competing phases.", "r²SCAN can give a metal moments that are too large, or that the real one lacks, and can choose the wrong order."], "values": {"filled_shells": {"Cr 3d": {"electrons_per_atom": 4.8, "centre_eV": -1.79, "lower_mark_eV": -4.2, "upper_mark_eV": -0.3}, "Pd 4d": {"electrons_per_atom": 9.3, "centre_eV": -2.76, "lower_mark_eV": -4.6, "upper_mark_eV": -0.8}, "Bi 6s": {"electrons_per_atom": 1.7, "centre_eV": -11.35, "lower_mark_eV": -12.7, "upper_mark_eV": -2.3}, "Bi 6p": {"electrons_per_atom": 2.9, "centre_eV": -4.67, "lower_mark_eV": -6.3, "upper_mark_eV": -1.3}}, "states_at_the_fermi_level_per_eV_per_atom": 0.99, "mean_states_per_eV_per_atom_in_ranges_from_the_fermi_level": {"−1.5 to 0 eV": 1.28, "−0.3 to 0 eV": 1.15, "0 to 0.3 eV": 0.65, "0 to 1.5 eV": 0.43}, "shares_at_the_fermi_level_percent": {"Pd 4d": 64, "Cr 3d": 25, "Bi 6p": 4, "the rest": 7}, "states_at_the_fermi_level_per_eV_per_atom_of_its_element": {"Cr 3d": 1.47, "Pd 4d": 0.85, "Bi 6s": 0.051, "Bi 6p": 0.46}}, "structure": {"cell": {"a": 3.977, "c": 11.801}, "sites": [["Cr", "2g", 0, 0, 0.3429], ["Pd", "1c", 0.5, 0.5, 0], ["Pd", "2e", 0, 0.5, 0.5], ["Pd", "2h", 0.5, 0.5, 0.3386], ["Pd", "4i", 0, 0.5, 0.1786], ["Bi", "1a", 0, 0, 0]], "relaxed_in": "r²SCAN", "starting_structure": "a calculated one from the Alexandria database"}, "ground_state": {"method": "r²SCAN", "program": "our DFT code", "energy_above_hull_meV_per_atom": 10, "magnetic_order": "antiferromagnetic"}, "notes_on_the_results": {"notes": ["Within 1.5 eV of the Fermi level the density of states, per eV and atom and averaged over about 0.1 eV, is highest (1.87) at the lower end of that range. Within 1.5 eV of the Fermi level it is lowest (0.30) at +1.00 eV."]}, "run_times": {"this_property": ["Our DFT code, r²SCAN single point with density of states (24 atoms, 7×7×7 k-mesh, 12×12×12 k-mesh for the density of states, spin-polarised): 4.3 min on 16 vCPUs (AMD EPYC)."]}}